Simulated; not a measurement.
{"formula": "RuIrF6", "space_group": "R-3", "property": "magnetocrystalline anisotropy and orbital moments", "method": {"name": "r²SCAN with spin–orbit coupling", "program": "dft", "known_error": "Our tests hardly cover such a crystal, and so don't give its error."}, "notes": ["These values belong to the calculated collinear order, which may well not be the real one, and another order would have others.", "With 4d and 5d ions we have set three insulators against measurements, whose sizes are uncertain by a factor of two or three. For SrRu₂O₆ and NaOsO₃ r²SCAN gave the measured easy axis, but a smaller size, by up to about five times, or fifteen with canting left out. For (NH₄)₂ReF₆, with rubidium standing in for its ammonium, it gave about twice the size that a powder's susceptibility suggests, and the other sign.", "The finest k-mesh has 448 points, with a smearing of 0.05 eV.", "The anisotropy is for 0 K, and includes the dipolar energy.", "The remaining notes are on the crystal's structure and ground state.", "The magnetic orders were compared without spin–orbit coupling, which is strong on Ru, and can change which is lowest.", "r²SCAN can choose the wrong magnetic order, or give one to a crystal that really has none."], "caution": "Some of these results are doubtful; see the notes after them.", "values": {"spin_magnetisation_T": 0.12}, "structure": {"cell": {"a": 4.968, "c": 13.674}, "sites": [["Ru", "3a", 0, 0, 0], ["Ir", "3b", 0, 0, 0.5], ["F", "18f", 0.0036, 0.3388, 0.7511]], "relaxed_in": "r²SCAN", "starting_structure": "a calculated one from the Alexandria database"}, "ground_state": {"method": "r²SCAN", "program": "dft", "energy_above_hull_meV_per_atom": 20, "magnetic_order": "ferromagnetic", "kind_of_order_is_decided_in_this_method": false}, "notes_on_the_results": {"notes": ["These values may be far off, even in sign, since it is an insulator whose Ru has 3 of one spin's d orbitals, and 2 of the other's, over 80% full.", "The anisotropy is from self-consistent runs with spin–orbit coupling, since second variation fails for it. In r²SCAN, without the coupling, the spin moments within atomic spheres are Ru 0.62 μB. Without spin–orbit coupling, and on a rough k-mesh, the gap is about 0.7 eV. With the coupling, the narrowest in the self-consistent runs is 0.63 eV.", "The spins come out lying in the plane at right angles to c. Along c they cost 2.71 meV per magnetic atom more, so K = −4.46 MJ/m³.", "No orbital moments are given, since they come from second variation, which fails for this crystal.", "The anisotropy field 2|K|/M would be 93.6 T, but no field, magnetic hardness or energy product is given as a value where μ₀M is under 0.2 T.", "The remaining notes are on the crystal's structure and ground state.", "The magnetic order is undecided, since the lowest states are too close to rank with confidence.", "Without a U, the gap in r²SCAN of a compound with moments on an open d shell can be several times too narrow."]}, "run_times": {"this_property": ["r²SCAN single point with force-theorem magnetic anisotropy, stopped by an error (8 atoms, 196 k-points, spin-polarised): 10 s on 16 vCPUs (AMD EPYC).", "r²SCAN single point (8 atoms, 196 k-points, spin-polarised): 19 s on 4 vCPUs (AMD EPYC).", "pymatgen, Ewald sums of magnetic dipoles: 1 s on 4 vCPUs (AMD EPYC).", "r²SCAN+SOC single point, 4 runs (8 atoms): from 21 s (196 k-points) to 83 s (448 k-points) on 16 vCPUs (AMD EPYC), summing to 3.0 min.", "Together these used 51 vCPU-minutes."]}}